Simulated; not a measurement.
{"formula": "Cu10Fe2Sb4S13", "space_group": "I-42m", "property": "Bader charges", "method": {"name": "r²SCAN, with Bader's analysis of the density", "program": "our DFT code", "known_error": "In our tests on over 100 crystals, our DFT code's and VASP's mean charges of an element differed by 0.01 e in the median, and by about 0.3 e at most, in perchlorates, where our DFT code's match a calculation with all the electrons."}, "notes": ["Sites are numbered by element in the order of the structure's list, and are given only where an element's atoms differ by 0.05 e or more.", "A Bader charge is not an oxidation state: in a salt it's usually smaller, and in an alloy it also counts how the atoms share the space.", "Our own script averages the atoms' charges, and gives any maximum of the density on a bond between two like atoms of a non-metal or metalloid to those atoms.", "The values leave out spin–orbit coupling.", "The remaining notes are on the crystal's structure and ground state.", "r²SCAN can choose the wrong magnetic order, or give one to a crystal that really has none."], "caution": "The crystal's structure or ground state is in some doubt; see the notes after the results.", "structure": {"cell": {"a": 10.362, "c": 10.294}, "sites": [["Cu", "4d", 0, 0.5, 0.25], ["Cu", "8f", 0.2225, 0, 0], ["Cu", "8g", 0.252, 0, 0.5], ["Fe", "4e", 0, 0, 0.2263], ["Sb", "8i", 0.2277, 0.2277, 0.2326], ["S", "2a", 0, 0, 0], ["S", "8i", 0.1164, 0.1164, 0.6323], ["S", "16j", 0.1156, 0.3644, 0.8839]], "relaxed_in": "r²SCAN", "starting_structure": "a calculated one from the Materials Project"}, "values": {"mean_charges_e": {"Cu": 0.52, "Fe": 0.92, "Sb": 1.08, "S": -0.87}, "charges_of_unlike_sites_e": {"Cu1": 0.54, "Cu2": 0.47, "Cu3": 0.55, "S1": -1.1, "S2": -0.88, "S3": -0.84}, "mean_basin_volumes_Å3": {"Cu": 13.8, "Fe": 14.1, "Sb": 23.6, "S": 22.5}}, "ground_state": {"method": "r²SCAN", "program": "our DFT code", "energy_above_hull_meV_per_atom": 71, "magnetic_order": "antiferromagnetic"}, "notes_on_the_results": {"notes": ["The remaining notes are on the crystal's structure and ground state.", "Without a U, the gap in r²SCAN of a compound with moments on an open d shell can be several times too narrow."]}, "run_times": {"this_property": ["Our DFT code, r²SCAN single point with Bader charges (58 atoms, 36 k-points, spin-polarised): 1.7 min on 16 vCPUs (AMD EPYC)."]}}